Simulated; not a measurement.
{"formula": "Lu3Ru2Hg", "space_group": "P4/mmm", "property": "orbital make-up of the electronic states", "method": {"name": "r²SCAN, with Löwdin's projections of the states", "program": "our DFT code", "known_error": "In our tests on 61 crystals, our DFT code and VASP agreed within 0.05 eV on a centre and 1 point on a share nine times in ten, but another choice of orbitals often changes a share by 10 to 60% of itself, and typically moves a centre by 0.1 eV, or by 0.3 for an early metal's d and 0.7 for a metal's p."}, "notes": ["Our DFT code projects the states on free atoms' orbitals, made orthogonal by Löwdin's method, and our own script averages over energy, so counts and shares are approximate.", "A shell's centre is the mean energy of the middle 80% of its filled states, over all its element's atoms, and its marks are the means around their 10% and 90% points. Its count includes its share of the bonds, so a formally empty shell has one too.", "Energies are from the Fermi level, and states are counted down to −12 eV, or −17 for Lu 5d and Hg 5d. A shell may have gaps between its marks, so its centre is a mean and needn't be a level. Weight in a distant band can pull a mark far out, and the centre too.", "Densities of states are of both spins, and are converged to about 5%, except beside narrow peaks and in dips. Those at the Fermi level are averaged over about 0.1 eV, so beside a steep edge they take in its tail.", "The rest of the states lies in shells that aren't named, such as most elements' outer s, or in no orbital, as between the atoms. Most metals' empty p shells aren't projected on, so their neighbours' counts and shares take in part of that weight.", "The d shell of Lu is wide enough to take in part of the neighbours' states, so its weight in the filled states and at the Fermi level can be too high.", "r²SCAN puts Lu's filled 4f levels too high, so their centre is too shallow.", "These states are calculated without spin–orbit coupling, which would split Hg 5d and Lu 4f."], "values": {"filled_shells": {"Lu 5d": {"electrons_per_atom": 2.2, "centre_eV": -2.1, "lower_mark_eV": -4.7, "upper_mark_eV": -0.5}, "Lu 4f": {"electrons_per_atom": 14.0, "centre_eV": -4.31, "lower_mark_eV": -4.5, "upper_mark_eV": -3.9}, "Ru 4d": {"electrons_per_atom": 7.5, "centre_eV": -1.77, "lower_mark_eV": -3.1, "upper_mark_eV": -0.8}, "Hg 5d": {"electrons_per_atom": 9.8, "centre_eV": -7.84, "lower_mark_eV": -8.2, "upper_mark_eV": -7.4}}, "states_at_the_fermi_level_per_eV_per_atom": 0.55, "mean_states_per_eV_per_atom_in_ranges_from_the_fermi_level": {"−1.5 to 0 eV": 1.08, "−0.3 to 0 eV": 0.57, "0 to 0.3 eV": 0.49, "0 to 1.5 eV": 0.4}, "shares_at_the_fermi_level_percent": {"Lu 5d": 44, "Ru 4d": 26, "Hg 5d": 1, "the rest": 29}, "states_at_the_fermi_level_per_eV_per_atom_of_its_element": {"Lu 5d": 0.49, "Lu 4f": 0.004, "Ru 4d": 0.43, "Hg 5d": 0.03}}, "structure": {"cell": {"a": 3.361, "c": 10.638}, "sites": [["Lu", "1a", 0, 0, 0], ["Lu", "2g", 0, 0, 0.3041], ["Ru", "2h", 0.5, 0.5, 0.159], ["Hg", "1d", 0.5, 0.5, 0.5]], "relaxed_in": "r²SCAN", "starting_structure": "a calculated one from the Open Quantum Materials Database"}, "ground_state": {"method": "r²SCAN", "program": "our DFT code", "energy_above_hull_meV_per_atom": 0, "magnetic_order": "none"}, "notes_on_the_results": {"notes": ["Within 1.5 eV of the Fermi level the density of states, per eV and atom and averaged over about 0.1 eV, is highest (1.71) at −1.30 eV. It stays above half of that from −2.98 to −0.68 eV, which reaches beyond those 1.5 eV. Within 1.5 eV of the Fermi level it is lowest (0.26) at +0.80 eV."]}, "run_times": {"this_property": ["Our DFT code, r²SCAN single point with density of states (6 atoms, 484 k-points, 2,800-point k-mesh for the density of states): 70 s on 4 vCPUs (Intel Xeon)."]}}